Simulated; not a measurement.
{"formula": "Cs2RbTlF4", "space_group": "P2/m", "property": "effective masses", "method": {"name": "r²SCAN without spin–orbit coupling or phonons, as the bare bands' conductivity masses, averaged over each edge's carriers at 300 K", "program": "The DFT code and BoltzTraP2 26.3.1", "known_error": "Without spin–orbit coupling, masses in compounds of Tl, Pb, Bi, Po or At can be far off, and in our tests on two lead chalcogenides were about four times the measured ones or more."}, "notes": ["A carrier's mass is the harmonic mean over directions.", "The distance to the next band is the least at one k-point, among the states within 0.1 eV of the edge.", "Spin–orbit coupling on its heavy atoms can change the masses markedly.", "Coordinates of k are in the reciprocal axes of the conventional cell.", "The remaining notes are on the crystal's structure and ground state.", "Without spin–orbit coupling, the gap in r²SCAN of a halide of Tl or Pb is typically about 10% too narrow.", "With spin–orbit coupling a gap in r²SCAN is usually too narrow, so it needn't be nearer the real one than the gap without."], "structure": {"cell": {"a": 7.099, "b": 4.103, "c": 7.11, "beta": 109.38}, "sites": [["Cs", "1a", 0, 0, 0], ["Cs", "1e", 0.5, 0.5, 0], ["Rb", "1f", 0, 0.5, 0.5], ["Tl", "1g", 0.5, 0, 0.5], ["F", "2m", 0.245, 0, 0.7313], ["F", "2n", 0.2562, 0.5, 0.268]], "relaxed_in": "r²SCAN", "starting_structure": "a calculated one from the Alexandria database"}, "values": {"electron_mass_mₑ": 0.66, "electron_masses_by_direction_mₑ": {"at 13° from [101]": 0.43, "along b": 0.66, "at 14° from [10−1]": 1.4}, "electron_density_of_states_mass_mₑ": 0.71, "effective_density_of_conduction_states_at_300_K_per_cm3": 1.5e+19, "conduction_bottom_at": "zone-boundary point k = (0, 0, 0.5)", "distance_to_the_next_conduction_band_eV": 0.79, "hole_mass_mₑ": 2.9, "hole_masses_by_direction_mₑ": {"along b": 1.7, "along [10−1]": 3.0, "along [101]": 9.0}, "hole_density_of_states_mass_mₑ": 3.6, "effective_density_of_valence_states_at_300_K_per_cm3": 1.7e+20, "valence_top_at": "zone-boundary point k = (0.5, 0.5, 0)", "distance_to_the_next_valence_band_eV": 1.11}, "ground_state": {"method": "r²SCAN", "program": "dft", "energy_above_hull_meV_per_atom": 26, "magnetic_order": "none"}, "run_times": {"this_property": ["r²SCAN single point with band energies, 2 runs (8 atoms, 54 k-points): 15 s (bands at 26 k-points) and 20 s (bands at 78 k-points) on 4 vCPUs (Intel Xeon).", "r²SCAN single point with band energies, 4 runs (8 atoms, 54 k-points): from 10 s (bands at 320 k-points) to 14 s (bands at 257 k-points) on 16 vCPUs (Intel Xeon), summing to 49 s.", "BoltzTraP2, band interpolation and Boltzmann transport (8 atoms, 2 bands, 607 irreducible k-points): 25 s on 4 vCPUs (AMD EPYC).", "Together these used 17 vCPU-minutes."]}}